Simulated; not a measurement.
{"formula": "YbFe2O4", "space_group": "C2/m", "property": "phonon spectrum", "method": {"name": "harmonic phonons by finite displacements in r²SCAN+U", "program": "The DFT code for the forces and phonopy 4.13 for the interpolation, with our own scripts for the force constants and sums", "known_error": "Our tests against measurement had no spectrum whose electrons changed their state."}, "notes": ["Wavevectors q are in the reciprocal axes of the conventional cell.", "The values leave out spin–orbit coupling.", "The remaining notes are on the crystal's structure and ground state.", "A real form can lie above another if it is made at high pressure or temperature. DFT can also misrank two forms, as r²SCAN puts rutile above anatase, and hcp Co above bcc.", "r²SCAN binds trivalent Yb too weakly, by about 0.6 eV for each Yb atom beyond its usual error, and divalent YbCl₂ by 0.4, in our tests against measurement. It also puts Yb's filled 4f levels too high, which narrows the gap of a compound of divalent Yb or closes it.", "r²SCAN+U can choose the wrong magnetic order, or give one to a crystal that really has none.", "With a U, an order of the d orbitals can distort a crystal far more than it really does."], "caution": "Some of these results are doubtful; see the notes after them.", "values": {"has_imaginary_modes": null, "highest_frequency_cm-1": null, "mean_frequency_cm-1": null, "zero_point_energy_meV_per_atom": null, "vibrational_entropy_J_per_K_mol_atoms": null, "isochoric_heat_capacity_J_per_K_mol_atoms": null}, "structure": {"cell": {"a": 5.996, "b": 3.456, "c": 8.594, "beta": 103.11}, "sites": [["Yb", "2a", 0, 0, 0], ["Fe", "4i", 0.2155, 0, 0.6432], ["O", "4i", 0.1293, 0, 0.3876], ["O", "4i", 0.2924, 0, 0.8727]], "relaxed_in": "r²SCAN+U (U = 2.5 eV on Fe)", "starting_structure": "a measured one from the Crystallography Open Database"}, "ground_state": {"method": "r²SCAN+U", "program": "dft", "energy_above_hull_meV_per_atom": 29, "magnetic_order": "ferrimagnetic", "kind_of_order_is_decided_in_this_method": false}, "notes_on_the_results": {"notes": ["The spectrum isn't settled, since shifts of the atoms by about 0.003 Å changed the energy or the moments by more than harmonic forces allow.", "So the following numbers, which the forces give all the same, don't count as values. They may be far off, and show neither that the crystal is stable nor that it would distort. They were found by frozen waves at 6 distinct wavevectors, interpolated by phonopy from a superlattice that is at least 6 Å across. In its magnetic state the force constants repeat in a cell 2 times the primitive one, in which modes are counted. The lowest mode is 1515i cm⁻¹ at q = (0, 1/2, 1/4).", "The modes are counted in a larger cell than the crystal's primitive one, and each wave holds several of the crystal's own. So Γ, the zone's boundary and a wave that doubles the cell are here the larger cell's, and no frequency counts as the crystal's value at one of those. At Γ the optical modes are at 779i, 654i, 69, 91, 93, 100, 133, 155, 156, 157, 187, 189, 215, 219, 236, 267, 306, 311, 311, 320, 348, 354, 366, 368, 383, 403, 403, 409, 413, 424, 455, 461, 466, 485, 496, 502, 589, 604 and 687 cm⁻¹. The whole spectrum's top is 1172 cm⁻¹.", "On the zone's boundary, where a wave doubles the cell, the lowest mode at each point is 1515i cm⁻¹ at q = (0, 1/2, 1/4), 1292i cm⁻¹ at q = (1/2, 1/2, 0), 545i cm⁻¹ at q = (0, 0, 1/2), 54 cm⁻¹ at q = (1/2, 0, 1/4) and 65 cm⁻¹ at q = (1/2, 0, −1/4).", "With every imaginary mode, which is 16.9% of all, taken as a real one of the same size, the sums over the zone give a mean frequency of 367 cm⁻¹, a zero-point energy of 68.3 meV per atom, and at 298 K an entropy of 20.1 and a heat capacity of 18.9 J/(K·mol of atoms).", "The remaining notes are on the crystal's structure and ground state.", "The crystal's structure is within 0.1 Å of space group R-3m.", "The crystal's relaxation began in space group R-3m with 7 atoms in the primitive cell, and didn't keep that symmetry.", "Another structure of this formula, one from the Materials Project in space group P2/m, lies 10 meV per atom below the crystal.", "The lowest calculated mixture of competing phases rests on the fitted energy of Fe, with which that metal's compounds are usually off by 0.1 eV for each of its atoms, and seldom by over 0.3. Alloys and other metal-rich compounds of Fe are left out in r²SCAN+U, and one of them might lower the mixture.", "The magnetic order is undecided, since the lowest states are too close to rank with confidence.", "The crystal comes out as a metal with its U, which suits insulators: a U favours moments, and an order of charges or orbitals that would open a gap can be missed."]}, "run_times": {"this_property": ["r²SCAN+U single point, 28 runs (spin-polarised): from 4.4 min (14 atoms, 384 k-points) to 45 min (28 atoms, 192 k-points) on 16 vCPUs, summing to 7.9 h.", "r²SCAN+U single point, 94 runs (spin-polarised): from 5.4 min to 2.2 h (both of those: 28 atoms, 192 k-points) on 32 vCPUs, summing to 76 h.", "r²SCAN+U single point, with its SCF unconverged, 178 runs (spin-polarised): from 4.4 min (14 atoms, 384 k-points) to 2.0 h (28 atoms, 192 k-points) on 16 vCPUs, summing to 122 h.", "phonopy, phonon spectrum and thermal properties from given force constants (14 atoms): 3 s on 4 vCPUs (AMD EPYC).", "Together these used 4501 vCPU-hours."]}}